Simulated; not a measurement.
{"formula": "BaAlSi4O3N5", "space_group": "Cmc2_1", "property": "large polarons", "method": {"name": "r²SCAN, by Fröhlich's model and Feynman's solution of it, from the band masses, the Born charges and the vibrations at Γ", "program": "dft", "known_error": "In our tests on six simple semiconductors and halides, the electrons' coupling lay within 20% of the value that follows from measurements in five (listed by Devreese, arXiv:cond-mat/0004497) and was half of it in CuCl (whose measured phonon we took from memory), and holes, edges of d or f bands and compounds of Pb, Bi or Po weren't tested."}, "notes": ["Masses are in electron masses, at the polar phonons' energy from each band edge, and α is the Fröhlich coupling. The model leaves out short-range forces, which can trap a carrier whatever its α.", "Here k is in the reciprocal vectors of the cell that is given.", "The remaining notes are on the crystal's structure and ground state.", "The gap in r²SCAN is typically 20 to 30% too narrow, by our tests."], "values": {"electron_frohlich_coupling": 3.26, "electron_polaron_binding_meV": 153, "electron_polaron_mass_m_e": 1.3, "hole_frohlich_coupling": null, "hole_polaron_binding_meV": null, "hole_polaron_mass_m_e": null, "mean_longitudinal_polar_phonon_meV": 45}, "structure": {"cell": {"a": 5.631, "b": 13.701, "c": 9.377}, "sites": [["Ba", "4a", 0, 0.0274, 0], ["Al", "4a", 0, 0.4714, 0.2712], ["Si", "4a", 0, 0.2891, 0.0607], ["Si", "4a", 0, 0.2976, 0.5029], ["Si", "8b", 0.2488, 0.3279, 0.7826], ["O", "4a", 0, 0.4, 0.1165], ["O", "8b", 0.2471, 0.4468, 0.7622], ["N", "4a", 0, 0.1999, 0.3788], ["N", "4a", 0, 0.2908, 0.875], ["N", "4a", 0, 0.4076, 0.4349], ["N", "8b", 0.2484, 0.2235, 0.1139]], "relaxed_in": "r²SCAN", "starting_structure": "a calculated one from the Open Quantum Materials Database"}, "ground_state": {"method": "r²SCAN", "program": "dft", "energy_above_hull_meV_per_atom": 40, "magnetic_order": "none"}, "notes_on_the_results": {"notes": ["ε∞ is 3.46 and ε₀ is 13.2, and 1/ε∞ − 1/ε₀, as a mean over directions, is 0.206. The longitudinal polar modes that screen most lie between 10 and 136 meV. One mean stands for them only roughly.", "Electrons, at Γ: the conductivity mass is 0.63, and α uses ⟨√m⟩² = 0.63. Summed over the polar modes, α is 3.26, and with a mean phonon of 45 meV the length √(ħ/2mω) is 11.6 Å. The polaron is bound by 153 meV, and its mass is 1.3.", "Holes, at a point near k = (0.53, 0.02, 0): the conductivity mass is 6.6, and α uses ⟨√m⟩² = 9.2. Summed over the polar modes, α is 12.59, and with a mean phonon of 45 meV the length √(ħ/2mω) is 3.1 Å. The polaron is bound by 876 meV, and its mass is 8900. With the band's anisotropy, the coupling is taken to add to the polaron's mass as α = 16.90 would in a round band. By direction and band, the masses run from about 2.9 to 62 or more, so one mass stands for them only roughly. The polaron's binding and mass are unsure, since so strongly coupled a carrier may well trap itself and hop, which a large polaron's model doesn't describe. None of these numbers for the holes counts as a value, since in r²SCAN another valley at Γ, or a flat stretch of the band, lies within 0.05 eV of their edge, and the model leaves that out."]}, "run_times": {"this_property": ["r²SCAN DFPT Γ-point phonons, permittivity and Born charges with their ground state (28 atoms, 45 k-points, further k-points of its own for the field's response): 81 s on 16 vCPUs (AMD EPYC).", "r²SCAN single point with band energies, 2 runs (28 atoms, 45 k-points): 21 s (bands at 56 k-points) and 26 s (bands at 197 k-points) on 16 vCPUs (AMD EPYC).", "r²SCAN single point with band energies, 3 runs (28 atoms, 45 k-points): from 20 s (bands at 1 k-point) to 20 s (bands at 4 k-points) on 4 vCPUs (AMD EPYC), summing to 60 s.", "Together these used 38 vCPU-minutes."]}}